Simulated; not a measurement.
{"material": "amorphous SiO₂/largely crystalline HfO₂ with an oxide layer of 50% Ca and 50% U", "family": "dipole layers between amorphous silica and largely crystalline hafnia", "design": {"dopant": "U", "codopant": "Ca", "share": 50}, "added_cations_1e14_per_cm2": {"Ca": 3.63, "U": 3.63}, "method": "Learned potentials made this structure. NEP89 quenched the two films, and PET-MAD relaxed them, and then, with every mass set to 25 u, melted the middle of the stack at 5000 K, held it at 3200 K for 4.5 ps, cooled it to 1400 K in 9 ps and then to 100 K, and relaxed it. r²SCAN at 500 eV (PAW, Γ point, dipole correction) then relaxed it for up to 12 steps, towards 0.12 eV/Å. Atoms tagged 0 stayed where the potentials put them, and those tagged 2 moved as one body. The undoped stacks' and crystalline oxides' values were calculated beforehand in the DFT code, with the same PAW files. A threshold shift is the vacuum step of a blank, which is the same stack with a layer of HfO₂, less this stack's.", "check_against_measurements": "This method missed its check: for six elements, differences between mean shifts were 0.32 V off, where 0.25 was allowed and predicting no change gives 0.44. That supports a large change's direction, and not its size. The other quantities are unchecked. No measured shift was compared for Ca. No measured shift was compared for U.", "limits": "There is no silicon channel, gate metal or fixed charge, and the layer was put at the interface by hand. The potentials have no explicit long-range electrostatics. PET-MAD's energies favour large dipoles more than r²SCAN's do, so it probably exaggerates differences between layers. The slab's free faces can set its gap. The melt's height is fixed by an assumed volume for each oxide, which the added thickness mostly repeats.", "note": "This is one small glass. Its step scatters from glass to glass by 0.6 to 1.2 V, depending on the layer, so only the mean of many is a prediction. A state's shares are as the DFT code divides it among the atoms, and another division would give other shares.", "zero_of_the_shifts": "The blank only adds HfO₂ to HfO₂, which should shift nothing, yet its vacuum step lies 0.26 ± 0.05 V from that of the stack with no layer, for an unknown cause. So the zero of these shifts is unsure by about that much, and those from the blank were mostly more negative than the measured ones.", "threshold_shift_of_all_cells_V": {"mean": -0.321, "standard_error": 0.074, "cells": 124, "mean_from_the_stack_with_no_layer": -0.041}, "r2SCAN": {"vacuum_step_hafnia_less_silica_eV": -1.863, "slab_gap_eV": 1.53, "highest_filled_state_shares": {"O": 0.93, "Si": 0.04, "Hf": 0.0, "Ca": 0.01, "U": 0.02}, "lowest_empty_state_shares": {"O": 0.08, "Si": 0.0, "Hf": 0.0, "Ca": 0.0, "U": 0.92}, "threshold_shift_V": 1.115, "largest_force_left_eV_per_angstrom": 0.103, "dopants": {"Ca": {"effective_coordination_number": 4.34, "oxygen_bond_angstrom": 2.319, "share_of_its_oxygens_on_Si": 0.39, "share_of_its_oxygens_on_Hf": 0.39}, "U": {"effective_coordination_number": 4.79, "oxygen_bond_angstrom": 2.03, "share_of_its_oxygens_on_Si": 0.4, "share_of_its_oxygens_on_Hf": 0.3}}, "Si_O_Si_bridges": 40, "oxygens_on_one_Si": 16, "O_O_bonds": 0}, "structure_from_the_learned_potentials": {"cell_angstrom": [10.5, 10.5, 29.0], "elements": "O Si Si O Si Si O O O O O O O O Si Si O Si O O Si O Si O O O O O O O O O Si Si Si Si O Si O O O O O O O O O Si Si Si O O Si O Si Si Si O O Si O Si O O O O O O O O Si O O O O Hf O Hf Hf O O Hf O O Hf O O O O O O O O O Hf O O O O Hf Hf O Hf Hf Hf O O Hf O Hf O O Hf Hf Hf O Hf O Hf Hf O Hf O O O O O O O O O O O O Hf O O Hf O O Hf Hf O O O Ca O O O Ca U U Ca O O O O U Ca O U O O O O O O O", "tags": "001111010100100111101010100001111000001110011111100001000101111000001001212112212111211222221112121212211222212222211212111111122121111222211212111111111111111111111111", "positions_angstrom": [[3.792, 8.636, 7.443], [7.759, 6.128, 5.71], [9.747, 1.178, 9.245], [5.4, 9.417, 12.518], [10.461, 8.787, 8.729], [2.504, 8.771, 10.392], [2.529, 9.743, 5.514], [4.248, 5.113, 9.67], [0.84, 8.974, 7.317], [9.622, 7.388, 8.766], [9.82, 1.981, 7.846], [0.315, 0.647, 5.826], [0.928, 8.833, 10.016], [5.934, 2.507, 5.42], [5.158, 8.145, 8.184], [3.425, 6.629, 15.201], [7.833, 3.991, 11.674], [3.212, 0.974, 8.842], [1.63, 0.382, 14.556], [5.305, 6.587, 7.802], [2.474, 1.438, 13.788], [7.894, 6.068, 7.321], [3.705, 6.109, 10.829], [7.062, 10.428, 5.374], [7.835, 7.054, 11.301], [6.581, 5.103, 5.262], [7.075, 1.338, 7.572], [5.059, 8.904, 5.136], [7.426, 7.683, 5.301], [5.297, 8.413, 9.716], [9.627, 4.516, 13.766], [6.203, 0.706, 10.166], [7.951, 3.515, 10.135], [0.003, 4.905, 5.849], [1.467, 10.311, 6.599], [2.9, 5.617, 5.643], [6.392, 8.9, 7.442], [5.436, 4.038, 5.727], [0.882, 3.302, 11.47], [2.875, 7.236, 9.974], [9.017, 9.308, 18.12], [0.161, 3.307, 5.696], [8.515, 2.015, 5.523], [4.725, 6.894, 11.848], [0.245, 0.856, 16.925], [0.586, 1.079, 10.135], [2.825, 2.231, 9.799], [8.992, 8.192, 15.226], [6.099, 1.655, 8.844], [7.073, 1.446, 5.953], [10.377, 5.223, 7.448], [4.625, 1.343, 8.151], [3.629, 8.592, 5.807], [8.743, 4.797, 9.445], [6.535, 8.962, 5.803], [9.963, 1.967, 6.226], [4.356, 5.309, 8.067], [2.413, 1.233, 12.127], [9.2, 5.596, 5.128], [1.656, 2.016, 10.914], [3.181, 10.114, 9.739], [4.26, 8.242, 12.65], [9.394, 10.064, 8.967], [1.372, 5.433, 5.175], [4.016, 4.548, 5.056], [2.956, 5.472, 7.268], [5.168, 4.098, 7.342], [2.117, 0.875, 7.672], [10.428, 7.95, 15.906], [3.246, 7.139, 5.235], [9.157, 5.873, 8.301], [7.057, 5.44, 14.004], [4.127, 7.555, 23.944], [4.887, 2.85, 11.839], [0.629, 10.369, 23.899], [6.527, 5.879, 15.91], [7.616, 9.458, 20.27], [0.629, 3.749, 22.409], [4.129, 9.001, 22.422], [6.562, 3.148, 9.37], [5.881, 5.164, 21.928], [2.284, 5.259, 19.858], [7.542, 4.021, 20.122], [7.75, 1.854, 16.3], [4.128, 3.748, 22.411], [4.216, 3.981, 20.361], [2.013, 3.042, 13.952], [5.881, 10.414, 21.938], [0.628, 5.114, 23.884], [7.626, 10.368, 23.899], [7.631, 5.116, 23.884], [2.379, 5.163, 21.928], [4.629, 5.598, 15.437], [4.075, 1.185, 20.201], [5.767, 10.462, 19.816], [7.626, 2.311, 23.94], [4.154, 9.162, 20.249], [7.626, 7.555, 23.943], [0.749, 3.602, 16.568], [5.878, 6.411, 23.514], [7.645, 7.792, 18.401], [4.127, 2.309, 23.942], [0.629, 9.002, 22.424], [9.381, 5.299, 19.701], [9.486, 10.358, 19.837], [2.379, 2.634, 22.127], [9.379, 7.888, 22.133], [7.628, 9.002, 22.423], [9.377, 10.414, 21.943], [5.878, 5.359, 19.75], [5.878, 7.888, 22.131], [2.378, 10.415, 21.94], [9.378, 6.409, 23.514], [9.377, 1.167, 23.523], [2.378, 6.41, 23.514], [2.589, 3.993, 18.372], [2.392, 0.011, 19.757], [0.628, 2.311, 23.939], [7.497, 2.98, 18.004], [5.878, 1.163, 23.521], [0.227, 6.003, 12.057], [8.889, 0.343, 16.744], [0.631, 3.993, 20.311], [4.078, 1.312, 14.057], [9.412, 3.798, 18.349], [2.648, 1.469, 18.125], [5.846, 9.153, 18.256], [9.378, 2.636, 22.129], [4.132, 10.367, 23.896], [5.99, 1.55, 18.591], [4.13, 5.114, 23.885], [2.02, 5.942, 14.722], [2.63, 9.301, 18.212], [0.666, 9.315, 20.306], [4.153, 7.998, 18.342], [9.379, 5.163, 21.927], [5.877, 2.635, 22.128], [7.627, 3.75, 22.41], [2.379, 7.889, 22.132], [0.773, 6.263, 19.174], [4.198, 2.664, 18.814], [2.378, 1.165, 23.522], [0.664, 1.288, 19.722], [0.628, 7.555, 23.943], [3.909, 7.845, 14.191], [7.061, 9.097, 10.604], [8.999, 6.389, 18.051], [8.689, 1.332, 18.724], [6.884, 1.357, 13.152], [1.619, 9.471, 16.14], [1.231, 4.676, 13.051], [0.751, 2.583, 18.114], [7.751, 3.123, 14.363], [3.122, 7.371, 16.634], [5.658, 4.015, 18.234], [7.495, 4.316, 16.422], [3.974, 6.47, 19.626], [8.529, 5.856, 12.57], [0.514, 6.045, 16.83], [5.946, 6.626, 17.91], [5.21, 1.114, 12.259], [7.52, 6.611, 20.055], [7.694, 7.592, 16.119], [8.74, 2.074, 10.125], [8.939, 7.491, 13.774], [2.883, 8.824, 11.976], [8.705, 9.775, 15.119], [2.841, 5.223, 11.875]]}, "structure_after_r2SCAN": {"cell_angstrom": [10.5, 10.5, 29.0], "elements": "O Si Si O Si Si O O O O O O O O Si Si O Si O O Si O Si O O O O O O O O O Si Si Si Si O Si O O O O O O O O O Si Si Si O O Si O Si Si Si O O Si O Si O O O O O O O O Si O O O O Hf O Hf Hf O O Hf O O Hf O O O O O O O O O Hf O O O O Hf Hf O Hf Hf Hf O O Hf O Hf O O Hf Hf Hf O Hf O Hf Hf O Hf O O O O O O O O O O O O Hf O O Hf O O Hf Hf O O O Ca O O O Ca U U Ca O O O O U Ca O U O O O O O O O", "tags": "001111010100100111101010100001111000001110011111100001000101111000001001212112212111211222221112121212211222212222211212111111122121111222211212111111111111111111111111", "positions_angstrom": [[3.792, 8.636, 7.443], [7.759, 6.128, 5.71], [9.724, 1.185, 9.238], [5.342, 9.454, 12.506], [10.444, 8.795, 8.712], [2.474, 8.817, 10.365], [2.529, 9.743, 5.514], [4.225, 5.142, 9.675], [0.84, 8.974, 7.317], [9.622, 7.39, 8.764], [9.82, 1.981, 7.846], [0.315, 0.647, 5.826], [0.902, 8.876, 10.003], [5.934, 2.507, 5.42], [5.158, 8.145, 8.184], [3.214, 6.734, 15.111], [7.749, 3.999, 11.66], [3.208, 1.001, 8.829], [1.44, 0.591, 14.479], [5.305, 6.587, 7.802], [2.384, 1.585, 13.754], [7.894, 6.068, 7.321], [3.666, 6.158, 10.804], [7.062, 10.428, 5.374], [7.672, 6.997, 11.078], [6.581, 5.103, 5.262], [7.075, 1.338, 7.572], [5.059, 8.904, 5.136], [7.426, 7.683, 5.301], [5.282, 8.433, 9.714], [9.5, 4.697, 13.705], [6.163, 0.748, 10.172], [7.925, 3.523, 10.122], [0.003, 4.905, 5.849], [1.467, 10.311, 6.599], [2.9, 5.617, 5.643], [6.392, 8.9, 7.442], [5.436, 4.038, 5.727], [0.828, 3.384, 11.373], [2.851, 7.286, 9.947], [8.745, 9.454, 17.957], [0.161, 3.307, 5.696], [8.515, 2.015, 5.523], [4.647, 6.93, 11.868], [-0.096, 1.031, 16.742], [0.565, 1.105, 10.127], [2.812, 2.276, 9.766], [8.691, 8.359, 15.02], [6.092, 1.671, 8.832], [7.073, 1.446, 5.953], [10.377, 5.223, 7.448], [4.625, 1.343, 8.151], [3.629, 8.592, 5.807], [8.748, 4.803, 9.461], [6.535, 8.962, 5.803], [9.963, 1.967, 6.226], [4.356, 5.309, 8.067], [2.38, 1.349, 12.097], [9.2, 5.596, 5.128], [1.62, 2.085, 10.856], [3.178, 10.162, 9.754], [4.192, 8.301, 12.63], [9.375, 10.072, 8.958], [1.372, 5.433, 5.175], [4.016, 4.548, 5.056], [2.956, 5.472, 7.268], [5.168, 4.098, 7.342], [2.117, 0.875, 7.672], [10.133, 8.068, 15.669], [3.246, 7.139, 5.235], [9.157, 5.873, 8.301], [6.902, 5.595, 13.879], [3.817, 7.725, 23.775], [4.865, 2.888, 11.858], [0.32, 10.539, 23.73], [6.282, 6.021, 15.775], [7.309, 9.607, 20.099], [0.319, 3.919, 22.24], [3.82, 9.171, 22.253], [6.546, 3.17, 9.343], [5.571, 5.334, 21.758], [1.987, 5.422, 19.69], [7.242, 4.182, 19.942], [7.427, 2.006, 16.148], [3.818, 3.918, 22.242], [3.903, 4.139, 20.183], [1.942, 3.198, 13.889], [5.571, 10.584, 21.768], [0.318, 5.285, 23.715], [7.317, 10.538, 23.729], [7.321, 5.286, 23.715], [2.069, 5.333, 21.759], [4.39, 5.664, 15.313], [3.759, 1.341, 20.023], [5.464, 10.617, 19.652], [7.316, 2.481, 23.771], [3.855, 9.32, 20.078], [7.316, 7.726, 23.773], [0.435, 3.769, 16.39], [5.568, 6.581, 23.345], [7.356, 7.957, 18.261], [3.817, 2.479, 23.773], [0.319, 9.172, 22.255], [9.083, 5.448, 19.538], [9.19, 10.518, 19.675], [2.07, 2.804, 21.958], [9.069, 8.058, 21.963], [7.319, 9.172, 22.254], [9.068, 10.585, 21.773], [5.574, 5.52, 19.582], [5.568, 8.058, 21.962], [2.068, 10.585, 21.77], [9.068, 6.579, 23.345], [9.067, 1.337, 23.354], [2.068, 6.58, 23.345], [2.265, 4.14, 18.198], [2.074, 0.171, 19.582], [0.319, 2.481, 23.77], [7.187, 3.128, 17.854], [5.568, 1.333, 23.352], [0.105, 6.099, 11.956], [8.553, 0.493, 16.592], [0.328, 4.162, 20.141], [3.971, 1.4, 14.05], [9.124, 3.932, 18.196], [2.319, 1.626, 17.957], [5.557, 9.316, 18.089], [9.068, 2.806, 21.959], [3.823, 10.537, 23.727], [5.684, 1.71, 18.447], [3.82, 5.284, 23.715], [1.812, 6.096, 14.572], [2.348, 9.464, 18.036], [0.364, 9.472, 20.134], [3.872, 8.164, 18.193], [9.07, 5.333, 21.757], [5.567, 2.805, 21.959], [7.317, 3.92, 22.24], [2.069, 8.059, 21.963], [0.486, 6.418, 18.991], [3.893, 2.814, 18.646], [2.069, 1.336, 23.353], [0.346, 1.436, 19.551], [0.319, 7.725, 23.774], [3.799, 7.954, 14.17], [7.04, 9.157, 10.592], [8.7, 6.541, 17.894], [8.356, 1.476, 18.569], [6.734, 1.386, 13.082], [1.282, 9.629, 16.002], [1.107, 4.777, 12.949], [0.452, 2.753, 17.937], [7.489, 3.231, 14.192], [2.846, 7.447, 16.536], [5.351, 4.174, 18.068], [7.242, 4.47, 16.288], [3.682, 6.626, 19.466], [8.38, 5.953, 12.449], [0.205, 6.197, 16.66], [5.67, 6.787, 17.744], [5.059, 1.127, 12.21], [7.218, 6.774, 19.901], [7.419, 7.755, 15.933], [8.712, 2.079, 10.12], [8.608, 7.723, 13.528], [2.82, 8.882, 11.954], [8.438, 9.949, 14.948], [2.744, 5.297, 11.831]]}, "run_times": ["melt and quench of 2 cells with the learned potential PET-MAD, 64 runs (168 atoms): 3,967 to 7,503 s each on 4 vCPUs (AMD EPYC).", "r²SCAN relaxation, 128 runs (168 atoms): 435 to 2,648 s each on 16 vCPUs (AMD EPYC, Intel Xeon).", "HSE06 single point, 4 runs (168 atoms): 721 to 2,052 s each on 16 vCPUs (AMD EPYC, Intel Xeon)."]}